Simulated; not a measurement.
{"material": "amorphous Si₈₈La₁₂ oxynitride with 63% N", "family": "silicate glasses and oxynitrides", "design": {"base": "Si", "second": "La", "second_percent": 12, "third": null, "third_percent": 0, "fourth": null, "fourth_percent": 0, "nitrogen": 63}, "nominal_atomic_percent": {"La": 4.85, "N": 37.55, "O": 22.05, "Si": 35.55}, "method": "One cell of this glass, which learned potentials quenched from the melt and DFT then relaxed. One cell's values scatter about the glass's. Springs kept the hot anions from pairing. So fast a quench leaves more disorder than a real glass has, and the composition may really crystallise or unmix. VASP then calculated the cells in r²SCAN+rVV10 at one k-point, without spin. A cell counts as relaxed if no force is over 0.15 eV/Å. A learned potential proposes how the ions follow a strain or a field, and directions in which it slides are pinned. That can leave one cell's modulus a fifth too high. The moduli are Voigt's averages, an upper bound. Neighbours are counted within 1.32 times the cation's usual distance to its three nearest anions, and their means are over the cations. The mean bond length averages each kind of bond's median. The formation energy is from the elements' crystals and molecules, whose runs had their own cutoff and k-meshes, with no correction. The electrons' responses are plain r²SCAN's. The spectrum is of independent electrons on a finer mesh, with the empty bands raised by HSE06's shift. Tauc's line is fitted where α is 30,000 to 200,000 per cm, and no gap is given where it ends well below the cells' lowest transitions. The index is at 633 nm, from ε∞ in a finite field, with that spectrum's dispersion.", "check_against_measurements": {"summary": "Against measurements on dense films and bulk glasses of oxides and oxynitrides, this method's mean error, and its root-mean-square error in a change, were: density 1% low and 5% (45 cases); Young's modulus 18% low and 21% (29 cases); index 1% high and 3% (34 cases); dielectric constant κ 3% low and 37% (76 cases); Tauc gap 13% low and 23% (31 cases, and 1 with no value). Over amorphous materials of all sorts, they were 1% high and 2% for 50 bond lengths, and 1% high and 13% for 53 coordination numbers. No formation energy or thermal conductivity was compared.", "properties": {"density": {"bar": "met", "least_change_taken_as_resolved": "12%"}, "Young's modulus": {"bar": "missed, with an error in a change of 21% (23% among films), against a bar of 11% and 64% for predicting no change", "least_change_taken_as_resolved": "26%"}, "refractive index": {"bar": "missed, with an error in a change of 4.1% among films, against a bar of 3.5% and 19% for predicting no change", "least_change_taken_as_resolved": "7%"}, "dielectric constant κ": {"bar": "missed, with an error in a change of 37% (45% among films), against a bar of 15% and 90% for predicting no change", "least_change_taken_as_resolved": "57%"}, "Tauc gap": {"bar": "missed, with an error in a change of 23%, against a bar of 9% and 39% for predicting no change", "least_change_taken_as_resolved": "26%"}, "mean bond length": {"bar": "missed, with an error in a change of 2.7% among films, against a bar of 2% and 22% for predicting no change", "least_change_taken_as_resolved": "4%"}, "mean coordination number": {"bar": "missed, with an error in a change of 13% (15% among films), against a bar of 10% and 69% for predicting no change", "least_change_taken_as_resolved": "17%"}}}, "atoms_in_the_cell": {"La": 5, "N": 39, "O": 23, "Si": 37}, "density_g_per_cm3": 3.504, "youngs_modulus_gpa": 176.51, "mean_coordination": 4.381, "mean_bond_length_angstrom": 1.865, "formation_energy_ev_per_atom": -1.844, "static_dielectric_constant": 8.85, "refractive_index": 1.92, "tauc_gap_ev": 5.11, "bulk_modulus_gpa": 118.301, "shear_modulus_gpa": 70.529, "electronic_dielectric_constant": 3.605, "hse06_gap_between_levels_at_gamma_ev": 4.6, "failures": [], "structure_from_the_learned_potential": {"cubic_cell_side_angstrom": 10.79, "positions_angstrom": {"La": [[7.409, 8.573, 7.28], [4.365, 9.321, 9.749], [7.904, 1.06, 5.304], [1.414, 9.89, 1.148], [2.715, 3.884, 6.683]], "N": [[5.642, 4.103, 2.418], [6.377, 0.022, 3.258], [7.299, 2.297, 9.17], [8.192, 3.641, 0.882], [3.578, 6.626, 2.996], [3.68, 8.12, 5.399], [5.193, 8.371, 2.948], [1.52, 6.097, 1.361], [10.329, 7.89, 2.12], [2.204, 3.625, 0.454], [9.906, 1.78, 7.326], [2.634, 4.126, 3.077], [4.152, 2.045, 3.709], [8.257, 1.861, 3.002], [10.26, 0.439, 4.804], [6.175, 10.638, 8.554], [1.956, 5.318, 9.376], [2.546, 8.017, 8.138], [1.562, 6.024, 6.639], [2.101, 2.495, 8.622], [3.341, 10.748, 7.846], [7.64, 6.671, 9.311], [1.644, 2.128, 5.303], [4.113, 5.938, 0.505], [10.666, 3.431, 1.95], [9.701, 3.113, 4.854], [10.477, 6.655, 8.226], [1.39, 9.522, 6.016], [9.466, 9.827, 6.966], [0.877, 10.607, 8.547], [10.523, 3.259, 9.854], [8.533, 4.682, 3.295], [8.685, 4.586, 8.443], [9.907, 5.734, 0.113], [3.297, 10.644, 4.155], [5.47, 0.678, 5.852], [6.75, 5.837, 1.114], [5.574, 3.468, 10.594], [7.073, 0.951, 0.486]], "O": [[2.709, 0.328, 10.425], [5.901, 4.469, 8.169], [9.47, 5.735, 5.732], [10.119, 8.399, 4.771], [4.365, 5.914, 6.744], [5.823, 6.465, 4.625], [0.64, 8.114, 10.562], [7.154, 4.211, 5.577], [0.916, 6.283, 3.895], [4.682, 4.235, 5.059], [7.805, 8.26, 3.01], [4.787, 2.173, 8.018], [8.303, 8.169, 0.436], [5.704, 7.983, 0.336], [6.842, 9.11, 5.195], [6.895, 6.225, 6.832], [8.85, 10.293, 1.873], [1.758, 1.584, 2.526], [0.093, 4.072, 7.229], [5.105, 8.186, 7.794], [1.599, 8.77, 3.51], [8.901, 0.082, 9.334], [3.304, 8.603, 0.977]], "Si": [[8.663, 4.528, 4.989], [7.356, 0.616, 9.521], [5.778, 3.052, 8.932], [4.554, 7.35, 4.132], [1.607, 3.156, 1.995], [10.716, 5.671, 6.775], [9.842, 4.006, 0.504], [0.175, 6.948, 0.774], [5.789, 5.34, 5.792], [1.454, 3.566, 9.7], [5.326, 4.827, 0.842], [10.492, 9.782, 5.618], [6.553, 9.1, 3.612], [9.327, 6.002, 9.309], [4.37, 3.699, 3.511], [1.473, 6.618, 8.272], [9.834, 3.269, 8.238], [7.101, 2.635, 0.093], [7.331, 4.62, 2.149], [7.092, 7.138, 0.114], [8.831, 8.674, 1.876], [7.609, 0.623, 2.107], [4.366, 7.512, 1.603], [10.763, 1.877, 5.567], [9.381, 3.094, 3.108], [2.248, 0.877, 8.941], [2.554, 9.271, 4.798], [10.008, 0.172, 8.089], [2.546, 5.347, 0.214], [3.895, 7.478, 6.989], [7.221, 5.406, 8.191], [2.542, 1.435, 4.028], [4.976, 0.593, 7.439], [4.915, 0.598, 4.258], [0.284, 7.758, 3.652], [1.97, 9.63, 7.587], [2.151, 5.78, 2.924]]}}, "structure_relaxed_by_dft": {"cubic_cell_side_angstrom": 10.786, "positions_angstrom": {"La": [[7.408, 8.588, 7.285], [4.368, 9.329, 9.753], [7.886, 1.067, 5.299], [1.419, 9.887, 1.138], [2.709, 3.888, 6.676]], "N": [[5.636, 4.119, 2.422], [6.378, 0.019, 3.265], [7.295, 2.303, 9.169], [8.188, 3.632, 0.889], [3.561, 6.637, 3.001], [3.691, 8.123, 5.4], [5.203, 8.36, 2.94], [1.523, 6.09, 1.361], [10.333, 7.884, 2.112], [2.2, 3.622, 0.453], [9.902, 1.776, 7.319], [2.639, 4.124, 3.075], [4.152, 2.04, 3.711], [8.245, 1.861, 3.002], [10.257, 0.442, 4.808], [6.183, 10.636, 8.533], [1.958, 5.309, 9.368], [2.548, 8.017, 8.138], [1.563, 6.033, 6.641], [2.106, 2.499, 8.605], [3.341, 10.747, 7.841], [7.63, 6.677, 9.301], [1.646, 2.133, 5.306], [4.11, 5.945, 0.51], [10.667, 3.425, 1.947], [9.699, 3.109, 4.854], [10.471, 6.658, 8.222], [1.388, 9.513, 6.017], [9.468, 9.816, 6.969], [0.878, 10.613, 8.543], [10.514, 3.252, 9.85], [8.53, 4.674, 3.299], [8.678, 4.589, 8.443], [9.9, 5.731, 0.113], [3.292, 10.639, 4.164], [5.477, 0.666, 5.847], [6.755, 5.835, 1.101], [5.565, 3.465, 10.593], [7.071, 0.941, 0.487]], "O": [[2.711, 0.345, 10.425], [5.889, 4.474, 8.167], [9.466, 5.737, 5.729], [10.113, 8.398, 4.764], [4.359, 5.907, 6.739], [5.82, 6.446, 4.614], [0.64, 8.11, 10.548], [7.153, 4.204, 5.591], [0.9, 6.273, 3.893], [4.69, 4.222, 5.062], [7.813, 8.256, 2.997], [4.792, 2.173, 8.007], [8.308, 8.173, 0.428], [5.703, 7.99, 0.332], [6.848, 9.083, 5.194], [6.886, 6.229, 6.825], [8.861, 10.297, 1.874], [1.762, 1.578, 2.525], [0.087, 4.075, 7.224], [5.103, 8.172, 7.809], [1.597, 8.769, 3.509], [8.898, 0.088, 9.331], [3.296, 8.604, 0.972]], "Si": [[8.662, 4.522, 4.991], [7.35, 0.617, 9.518], [5.771, 3.056, 8.935], [4.558, 7.344, 4.129], [1.61, 3.154, 1.996], [10.714, 5.677, 6.772], [9.836, 4.002, 0.502], [0.182, 6.939, 0.768], [5.787, 5.336, 5.795], [1.452, 3.556, 9.694], [5.32, 4.832, 0.84], [10.487, 9.777, 5.618], [6.561, 9.089, 3.608], [9.319, 6.01, 9.305], [4.369, 3.691, 3.51], [1.468, 6.623, 8.277], [9.824, 3.266, 8.235], [7.091, 2.63, 0.1], [7.329, 4.624, 2.149], [7.09, 7.141, 0.108], [8.844, 8.677, 1.868], [7.609, 0.622, 2.107], [4.356, 7.511, 1.61], [10.761, 1.878, 5.572], [9.38, 3.085, 3.108], [2.25, 0.883, 8.934], [2.552, 9.262, 4.801], [10.004, 0.171, 8.085], [2.548, 5.342, 0.211], [3.89, 7.477, 6.992], [7.216, 5.409, 8.185], [2.54, 1.432, 4.033], [4.975, 0.588, 7.433], [4.911, 0.591, 4.254], [0.282, 7.755, 3.647], [1.965, 9.622, 7.59], [2.144, 5.776, 2.926]]}}, "run_times": ["melt and quench on the learned potential PET-MAD-S 1.6 (with VASP's single points, to correct its pressure), 6 runs (99 to 104 atoms): 4,505 to 8,112 s each on 4 vCPUs (AMD EPYC, Intel Xeon).", "r²SCAN+rVV10 relaxation in VASP, 6 runs (99 to 104 atoms): 297 to 1,021 s each on 16 vCPUs (AMD EPYC, Intel Xeon).", "r²SCAN response to a field in VASP, 4 runs (99 to 104 atoms): 1,729 to 2,339 s each on 16 vCPUs (AMD EPYC).", "r²SCAN+rVV10 force constants in VASP, 4 runs (99 to 104 atoms): 442 to 887 s each on 16 vCPUs (AMD EPYC).", "r²SCAN+rVV10 elastic constants in VASP, 6 runs (99 to 104 atoms): 739 to 1,247 s each on 16 vCPUs (AMD EPYC, Intel Xeon).", "HSE06 levels in VASP, 4 runs (99 to 104 atoms): 164 to 393 s each on 16 vCPUs (AMD EPYC, Intel Xeon).", "r²SCAN optical spectrum in VASP, 4 runs (99 to 104 atoms): 797 to 1,156 s each on 16 vCPUs (AMD EPYC)."]}